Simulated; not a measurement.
{"formula": "Ge(SeO3)2", "space_group": "Pa-3", "property": "point defect", "of": {"defect": "S on O's site"}, "method": {"name": "DD-RSH-CAM supercell at one k-point, with the atoms held where r²SCAN left them after a search in PBEsol, and corrected for its size", "program": "VASP 6.6.1, with our DFT code for the band gap and the permittivities, and pydefect 0.10.1 for the correction"}, "notes": ["No charge more positive than +4 was calculated, though it may reach one, so a level may be missing. An electron that might trap itself beside it wasn't sought. Only the nearest neighbours are listed, so longer bonds may be left out.", "The remaining notes are on the crystal's structure and ground state.", "The gap in r²SCAN is typically 20 to 30% too narrow, by our tests."], "caution": "Some of these results are doubtful; see the notes after them.", "values": {"host_band_gap_eV": 6.95, "stable_charges": [4, 2, 0, -1, -2], "further_charges_may_be_stable": true, "transition_levels": [{"charges": "+4/+2", "above_valence_band_eV": 2.08, "below_conduction_band_eV": 4.87}, {"charges": "+2/0", "above_valence_band_eV": 2.26, "below_conduction_band_eV": 4.69}, {"charges": "0/-1", "above_valence_band_eV": 5.99, "below_conduction_band_eV": 0.96}, {"charges": "-1/-2", "above_valence_band_eV": 6.22, "below_conduction_band_eV": 0.73}]}, "structure": {"cell": {"a": 7.799}, "sites": [["Ge", "4a", 0, 0, 0], ["Se", "8c", 0.3297, 0.3297, 0.3297], ["O", "24d", 0.0279, 0.7384, 0.4699]], "relaxed_in": "r²SCAN", "starting_structure": "a calculated one from the Materials Project"}, "ground_state": {"method": "r²SCAN", "program": "our DFT code", "energy_above_hull_meV_per_atom": 5, "magnetic_order": "none"}, "notes_on_the_results": {"notes": ["Charges from +4 to −2 were calculated, in a supercell of 72 atoms whose images lie 11.0 Å apart. There, at one mean-value k-point, away from Γ, VASP relaxed 25 defect structures with PBEsol, and then, with r²SCAN, the best at each charge that the defect held. A relaxation stops, often at its first step in the second functional, once it is predicted to gain under 4 meV more in the first or 8 meV in the second, and that gain is counted. One that runs out of steps may have up to 50 meV left. The size correction (after Kumagai and Oba) uses a static permittivity of 7.7.", "VASP then ran DD-RSH-CAM on seven of the defect's structures and on the perfect cell, with the atoms held. Those are the states that were stable in r²SCAN or might become so, and the hybrid hasn't tested any other charge. The valence-band top is the perfect cell's highest level, moved by r²SCAN's step from its k-point to the true top, and the gap of 6.9 eV is DD-RSH-CAM's by our DFT code. DD-RSH-CAM's share of exact exchange falls from 100% at short range to 28% at long range, which is the inverse of the crystal's electronic permittivity, and is half way between at 0.3 Å.", "As the Fermi level rises through the gap, the defect's charge goes from +4 to +2, then 0, then −1, then −2. (+4/+2) lies 2.08 eV above the valence-band top and 4.87 eV below the conduction-band bottom. It takes more than one electron at once (negative U), and there the charge +3 lies 0.14 eV higher. (+2/0) lies 2.26 eV above the valence-band top and 4.69 eV below the conduction-band bottom. It takes more than one electron at once, but there the charge +1 lies 0.09 eV higher, so near that a negative U isn't shown. (0/−1) lies 5.99 eV above the valence-band top and 0.96 eV below the conduction-band bottom. (−1/−2) lies 6.22 eV above the valence-band top and 0.73 eV below the conduction-band bottom.", "Counting from the valence-band top, the study from r²SCAN's energies, in HSE06's gap of 5.1 eV, has (+4/+2) at 1.29 eV; (+2/+1) at 1.30 eV; (+1/0) at 1.33 eV; (0/−1) at 4.65 eV; (−1/−2) at 4.84 eV. That puts (+4/+2) 3.80 eV, (+2/+1) 3.79 eV, (+1/0) 3.76 eV, (0/−1) 0.44 eV and (−1/−2) 0.25 eV below HSE06's conduction-band bottom.", "At a charge of 0, it has 1 Se at 2.13 Å and 1 Ge at 2.28 Å, where O had 1 Se at 1.71 Å and 1 Ge at 1.89 Å, and lies 0.6 Å off the site. At a charge of −1, with one unpaired electron and 74% of the atoms' spin on one Se and one S, it has 1 Ge at 2.19 Å and 1 Se at 2.49 Å, where O had 1 Se at 1.71 Å and 1 Ge at 1.89 Å, and lies 0.7 Å off the site. At a charge of −2, it has 1 Ge at 2.19 Å and 1 Se at 2.44 Å, where O had 1 Se at 1.71 Å and 1 Ge at 1.89 Å (of which 1 Se is now 2.71 Å away), and lies 0.8 Å off the site. At a charge of +2, it has 1 O at 1.68 Å, where O had 1 Se at 1.71 Å and 1 Ge at 1.89 Å (of which 1 Ge is now 2.53 Å away and 1 Se is now 2.25 Å away), and lies 0.5 Å off the site, and one O atom has moved 1.2 Å towards the defect's site. At a charge of +4, it has 2 O at 1.47 to 1.58 Å, where O had 1 Se at 1.71 Å and 1 Ge at 1.89 Å (of which 1 Ge is now 2.90 Å away and 1 Se is now 2.46 Å away), and lies 1.1 Å off the site, and one O atom has moved 1.2 Å towards the defect's site.", "At a charge of +4, DD-RSH-CAM leaves a force of 2.9 eV/Å, net of any in the perfect cell, on an atom, so that state might gain up to some tenths of an eV by relaxing.", "At a charge of +4 at least one starting structure didn't settle, or rearranged the whole cell, and is left out.", "The charge −1 is stable by only 0.11 eV, which is within this method's error, so it may not be stable at all. In our tests on nine oxides of Zn, Cd or main-group metals, DD-RSH-CAM's gap was always wider than the measured one, by 0.7 eV on average. So this gap may be too wide, and levels may lie nearer one edge or both than is given.", "The remaining notes are on the crystal's structure and ground state.", "The crystal lies 5 meV per atom above another structure of this formula, one from the Materials Project in space group P2_1/c."], "on_the_method": {"known_error": "This sort of defect wasn't checked systematically, but donors' levels deeper than 0.1 eV were 0.4 eV from measured ones on average, and anion vacancies' 0.2 eV."}}, "run_times": {"this_property": ["Our DFT code, r²SCAN DFPT permittivity and Born charges with their ground state (36 atoms, 3×3×3 k-mesh, further k-points of its own for the field's response): 17 s on 16 vCPUs (AMD EPYC).", "Our DFT code, RPA@r²SCAN dielectric matrix at one q-point with its ground state (36 atoms, 1 k-point, 1,979 empty bands, 150 eV screening cutoff): 52 s on 16 vCPUs (Intel Xeon).", "Our DFT code, DD-RSH-CAM single point (36 atoms, 3×3×3 k-mesh): 58 s on 16 vCPUs (AMD EPYC).", "Our DFT code, DD-RSH-CAM's screened stand-in single point with band energies (36 atoms, 3×3×3 k-mesh, bands at 1 k-point): 2.6 min on 16 vCPUs (Intel Xeon).", "Our DFT code, r²SCAN single point (36 atoms, 3×3×3 k-mesh): 11 s on 4 vCPUs (AMD EPYC).", "Our DFT code, HSE06 single point with band energies (36 atoms, 3×3×3 k-mesh, bands at 1 k-point): 56 s on 16 vCPUs (AMD EPYC).", "Our DFT code, r²SCAN single point with band energies (36 atoms, 54 k-points, bands at 4 k-points): 21 s on 4 vCPUs (AMD EPYC).", "Our DFT code, r²SCAN DFPT Γ-point phonons, permittivity and Born charges with their ground state (36 atoms, 3×3×3 k-mesh, further k-points of its own for the field's response): 76 s on 16 vCPUs (AMD EPYC).", "pydefect, finite-size charge corrections, 33 runs: 2 to 4 s each on 4 vCPUs, summing to 81 s.", "Its runs, timed or not, include those on the perfect crystal, and the semilocal search for the defect's structures."]}}